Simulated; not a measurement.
{"formula": "Zr2Pd2GaBi", "space_group": "I-42d", "property": "second-order optical susceptibility", "method": {"name": "r²SCAN perturbation theory to third order, for the electrons at low frequency with the ions held", "program": "The DFT code, with our own scripts for the figures over directions", "known_error": "The error of these figures isn't known, since our tests against measurement counted no such run."}, "notes": ["The response has local fields but no excitons, and keeps r²SCAN's own gap, which is about 0.6 eV on its k-mesh, though a mesh can miss the band edges.", "A direction in square brackets is a lattice vector's.", "If spin–orbit coupling, which this response leaves out, makes the real gap narrower than r²SCAN's is without it, the electrons' response is probably larger, and if it closes or inverts the gap these values don't hold.", "The remaining notes are on the crystal's structure and ground state.", "Without spin–orbit coupling, the gap in r²SCAN of a compound of Pb, Bi or Po can be far wider than the real one, as it is in PbTe and Bi₂Te₃."], "caution": "Some of these results are doubtful; see the notes after them.", "values": {"powder_d_pm_per_V": null, "largest_d_with_pump_and_harmonic_polarised_alike_pm_per_V": null}, "structure": {"cell": {"a": 6.333, "c": 12.608}, "sites": [["Zr", "8c", 0, 0, 0.2434], ["Pd", "8d", 0.2371, 0.25, 0.125], ["Ga", "4a", 0, 0, 0], ["Bi", "4b", 0, 0, 0.5]], "relaxed_in": "r²SCAN", "starting_structure": "a calculated one from the Open Quantum Materials Database"}, "ground_state": {"method": "r²SCAN", "program": "dft", "energy_above_hull_meV_per_atom": 0, "magnetic_order": "none"}, "notes_on_the_results": {"notes": ["This run failed a check, so its figures are only in these notes, as calculated, and aren't given as values. In r²SCAN the least direct gap is only 0.56 eV, under our limit of 0.7 eV, below which a response of third order depends strongly on the gap, and may not be converged.", "d = χ⁽²⁾/2 in pm/V, with x, y and z along a, b and c: d₁₄ = +315, and symmetry gives the rest.", "Kurtz and Perry's root mean square over orientations, as for a powder, is 266 pm/V. With the pump and its harmonic polarised alike, d reaches 364 pm/V, along [221].", "The electrons' refractive index at low frequency is 4.492 for light polarised across c and 4.509 along it. Miller's ratio, the powder's d over the cube of the mean susceptibility of 19.2, is 0.037 pm/V. The run bounds its own numerical error at 0.22 pm/V in an entry of d."]}, "run_times": {"this_property": ["r²SCAN DFPT Raman tensors and χ⁽²⁾ with their ground state (12 atoms, 4×4×4 k-mesh, 8×8×8 k-mesh for the density and further k-points of its own for the field's response): 12 min on 16 vCPUs (AMD EPYC)."]}}